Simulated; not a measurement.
{"formula": "Mg14TiVO16", "space_group": "P4/mmm", "property": "Bader charges", "method": {"name": "r²SCAN+U (U = 1.4 eV on Ti and 1 eV on V), with Bader's analysis of the density", "program": "our DFT code", "known_error": "In our tests on over 100 crystals, our DFT code's and VASP's mean charges of an element differed by 0.01 e in the median, and by about 0.3 e at most, in perchlorates, where our DFT code's match a calculation with all the electrons."}, "notes": ["Sites are numbered by element in the order of the structure's list, and are given only where an element's atoms differ by 0.05 e or more.", "A Bader charge is not an oxidation state: in a salt it's usually smaller, and in an alloy it also counts how the atoms share the space.", "Our own script averages the atoms' charges, and gives any maximum of the density on a bond between two like atoms of a non-metal or metalloid to those atoms.", "The remaining notes are on the crystal's structure and ground state.", "In our tests on oxides, the gap in r²SCAN with a U missed measured ones by 0.5 eV on average, and was about as often too wide as too narrow.", "r²SCAN+U can choose the wrong magnetic order, or give one to a crystal that really has none."], "caution": "The crystal's structure or ground state is in some doubt; see the notes after the results.", "values": {"mean_charges_e": {"Mg": 1.74, "Ti": 1.51, "V": 1.45, "O": -1.71}, "charges_of_unlike_sites_e": {"O1": -1.66, "O2": -1.65, "O3": -1.74, "O4": -1.74, "O5": -1.71, "O6": -1.7}, "mean_basin_volumes_Å3": {"Mg": 4.5, "Ti": 9.5, "V": 9.4, "O": 13.9}}, "structure": {"cell": {"a": 8.469, "c": 4.233}, "sites": [["Mg", "2e", 0, 0.5, 0.5], ["Mg", "4k", 0.2506, 0.2506, 0.5], ["Mg", "4l", 0.253, 0, 0], ["Mg", "4n", 0.2494, 0.5, 0], ["Ti", "1b", 0, 0, 0.5], ["V", "1d", 0.5, 0.5, 0.5], ["O", "1a", 0, 0, 0], ["O", "1c", 0.5, 0.5, 0], ["O", "2f", 0, 0.5, 0], ["O", "4j", 0.25, 0.25, 0], ["O", "4m", 0.2575, 0, 0.5], ["O", "4o", 0.2463, 0.5, 0.5]], "relaxed_in": "r²SCAN+U (U = 1.4 eV on Ti and 1 eV on V)", "starting_structure": "a calculated one from the Materials Project"}, "ground_state": {"method": "r²SCAN+U", "program": "our DFT code", "energy_above_hull_meV_per_atom": 49, "magnetic_order": "antiferromagnetic"}, "notes_on_the_results": {"notes": ["The remaining notes are on the crystal's structure and ground state.", "The lowest calculated mixture of competing phases rests on the fitted energy of V, with which that metal's compounds are usually off by 0.1 eV for each of its atoms, and seldom by over 0.3. Alloys and other metal-rich compounds of V are left out in r²SCAN+U, and one of them might lower the mixture."]}, "run_times": {"this_property": ["Our DFT code, r²SCAN+U single point with Bader charges (64 atoms, 96 k-points, spin-polarised): 93 s on 16 vCPUs (Intel Xeon)."]}}